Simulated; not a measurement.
{"material": "rutile TiO₂ with 1 Al for Ti and 1 Ta for Ti in 8 formula units, in the lowest arrangement found, as a (101) film clamped to the lattice of SnO₂", "wanted": "its permittivity, soft modes and gap, as a capacitor's dielectric", "series": ["rutile TiO₂ with 1 Al for Ti and 1 M for Ti in 8 formula units, in the lowest arrangement found, as a (101) film clamped to the lattice of SnO₂: M changes", "rutile TiO₂ with 1 Al for Ti in 8 formula units, made neutral, in the lowest arrangement found, as a (101) film clamped to the lattice of SnO₂: what makes it neutral changes", "rutile TiO₂ with 1 Al for Ti and 1 Ta for Ti in 8 formula units, in the lowest arrangement found, as a (hkl) film clamped to the lattice of SnO₂: the film's plane changes", "rutile TiO₂ with 1 Al for Ti and 1 Ta for Ti in 8 formula units, in the lowest arrangement found, as a (101) film clamped to the lattice of an electrode: the electrode changes"], "method": "Plane-wave PAW DFT in VASP 6.6.1 (a patched build, r10), at 0 K and without spin, in a neutral periodic cell, Ti₆AlTaO₁₆. It has a cutoff of 600 eV, mostly the GW potentials, a correction for Pulay stress, and 16 k-points, moved a quarter of a step off Γ. The learned potential PET-MAD relaxed all 4 distinct arrangements of the added and missing atoms, and the film keeps the stress-free cell's. It then searched for distortions from 33 shaken starts, and PBEsol relaxed its lowest 3 minima and went on from the lowest. As the cell repeats, its added Al and Ta atoms form endless rows of sites under 4.7 Å apart. Each functional relaxed the atoms and the lattice itself, and went on downhill wherever a vibration at Γ was unstable, alone or with a strain, whose stiffness was taken from the learned potential. So only distortions with this cell's period were tried. The film is a bulk cell with no surfaces, which can stretch and shear out of its plane. Its strain is counted from the stress-free cell's lattice in the same functional, with the shear that its dopants' order gives it, and is positive in tension. The electrode gives only its lattice, which is relaxed in that functional without spin. The misfit is between the two crystals' lattices, each averaged to its ideal phase's symmetry. Force constants are by central differences: along all 69 directions in PBEsol, and along the soft and polar ones (17 in r²SCAN+rVV10 and 16 in the LDA) in the others, with PBEsol's between the rest. Optical permittivities and Born charges are by perturbation theory, which VASP doesn't have for meta-GGAs. So each permittivity that is labelled r²SCAN+rVV10 has that functional's structure and forces, but PBEsol's optical part and Born charges on that structure. For fields of 1 MV/cm, the atoms are relaxed at fixed strain under the field's forces on their zero-field Born charges, with the symmetry that the field leaves. Gaps are on a finer mesh through Γ. A hybrid's is for the r²SCAN+rVV10 structure, as PBEsol's gap there plus the hybrid's change from it on a coarse mesh. The dielectric-dependent hybrid is PBE0 with its share of exact exchange set to 1 over PBEsol's mean optical permittivity there.", "definitions": "Permittivities are relative and at fixed strain, for one domain with classical ions at 0 K, and have no part from moving walls, hopping defects or carriers. a, b and c are the conventional axes of the ideal rutile structure, as this cell deforms them. Where it shears them, values along a, b and c are along the three perpendicular directions that lie nearest to them. A mean is a third of the trace. A numerical range is for every force constant being 0.1 eV/Å² stiffer or softer, and a permittivity is given as over a value where a direction that carries a dipole is too flat to resolve. The permittivity between two fields is the change in electric displacement over the change in field, each applied to the relaxed cell. An axis's soft mode is the lowest transverse vibration that gives at least a tenth of the ions' permittivity along it, or else the one that gives most. Where several give about a tenth, a slight change in the forces can change which that is. Even with no strain, a film's plane can split equal vibrations, and so their share. A negative frequency is an imaginary one. A polar distortion is one that allows a polarisation which the ions on their ideal sites wouldn't, and may be only a dopant's off-centring. Shifts are from the nearest ideal sites, less the anions' mean shift. Their polarisation has no part from the electrons, and includes that of the atoms that move around a dopant or vacancy, which isn't ferroelectricity. Space groups hold within 0.012 Å, and coordinations are Hoppe's effective ones. A cell's framework is the bonds of the cations on Ti's sites, up to 1.3 times each one's mean length. The cell counts as its phase while it keeps most of the ideal framework's bonds, gains few others, and keeps roughly its shape, so it may be tilted, distorted, or rebuilt around a dopant.", "known_errors": ["Against measurements, where the first method is judged by marks that were set beforehand. In these checks alone, a cell with any polar distortion counts as having a 1/ε of 0, since none of the measured crystals is ferroelectric.", "1/ε of rutile, anatase, SnO₂ and GeO₂ at room temperature, in r²SCAN+rVV10, PBEsol and the LDA: 7 values are off by a mean 27%, 31% and 21%, or with signs −23%, −31% and −19% (mark 20%). That misses.", "1/ε of rutile, titanates and BaZrO₃ under 50 K, in r²SCAN+rVV10, PBEsol and the LDA: 6 values are off by a mean 32%, 49% and 31%, or with signs −27%, −49% and −2.7% (mark 20%). That misses.", "1/ε between undoped oxides or their axes, in r²SCAN+rVV10, PBEsol and the LDA: 20 changes are off by 23%, 24% and 26% of their mean size (mark 50%); the sign is right in 20, 20 and 20 of 20 (mark 80%). That passes. Scored again afterwards, with each polar cell's own permittivity: 20 changes are off by 24%, 26% and 26% of their mean size; the sign is right in 20, 19 and 20 of 20.", "1/ε with doping or alloying, in rutile, perovskites and MgO, where Al in rutile has only a sign, in r²SCAN+rVV10, PBEsol and the LDA: 7 changes are off by 132%, 122% and 136% of their mean size (mark 50%); the sign is right in 8, 5 and 7 of 10 (mark 80%). That misses. Scored again afterwards, with each polar cell's own permittivity: 7 changes are off by 62%, 72% and 63% of their mean size; the sign is right in 8, 6 and 7 of 10.", "Anatase's soft mode under strain, with no measurement on strained rutile, in r²SCAN+rVV10, PBEsol and the LDA: 3 changes are off by 113%, 121% and 62% of their mean size (mark 50%); the sign is right in 3, 3 and 3 of 3 (mark 100%). That misses.", "SrTiO₃'s permittivity between ±1 MV/cm at room temperature, from a fit that is probably extrapolated, and which of two directions in rutile a field lowers more, in r²SCAN+rVV10, PBEsol and the LDA: 1 value is off by 39%, 54% and 17%, or with signs 39%, 54% and 17% (mark 30%); the sign is right in 1, 1 and 1 of 1 (mark 100%). That misses.", "Undoped oxides' soft modes at room temperature, in r²SCAN+rVV10, PBEsol and the LDA: 11 values are off by a mean 17%, 27% and 15%, or with signs −14%, −27% and −9% (mark 15%). That misses.", "Lattice constants from rutile to RuO₂, IrO₂ and SnO₂, in r²SCAN+rVV10, PBEsol and the LDA: 6 changes are off by 10%, 17% and 16% of their mean size (mark 20%); the sign is right in 6, 6 and 6 of 6 (mark 100%). That passes.", "Undoped oxides' lattice constants at room temperature, in r²SCAN+rVV10, PBEsol and the LDA: 12 values are off by a mean 0.2%, 0.3% and 1.2%, or with signs −0.2%, −0.3% and −1.2% (mark 0.5%). That passes.", "Undoped oxides' optical permittivity, which for the first method is PBEsol's on its structure, in r²SCAN+rVV10, PBEsol and the LDA: 7 values are off by a mean 15%, 16% and 15%, or with signs 15%, 16% and 15% (mark 10%). That misses.", "Undoped oxides' gaps, mostly optical ones, in HSE06, the dielectric-dependent hybrid, r²SCAN+rVV10, PBEsol and the LDA: 18 values are off by a mean 8%, 6%, 29%, 42% and 40%, or with signs −2.6%, 3.0%, −29%, −42% and −40% (mark 10%); 11 changes are off by 38%, 20%, 38%, 48% and 43% of their mean size (mark 50%); the sign is right in 10, 11, 10, 9 and 10 of 11 (mark 80%). That passes.", "Undoped rutile TiO₂ is much too soft here. Its permittivity in r²SCAN+rVV10 is about 270 along a and 440 along c, against a measured 90 and 167 at room temperature, and 115 and 251 at 4 K (Samara and Peercy). So it probably turns polar too readily with strain or dopants. In PBEsol even the stress-free crystal distorts, by its vibration at (½, ½, ¼), which the real one doesn't.", "A ferroelectric cell's permittivity is that of one frozen domain. So a dopant or strain that makes it more polar can lower it here, and yet raise it at room temperature, by bringing the Curie point nearer. No such permittivity has a check against measurements.", "A finer k-mesh moved a soft mode's force constant by up to 0.1 eV/Å² in rutile, anatase and SrTiO₃, which is about 3% of a permittivity of 100, and 30% of one of 1,000. Equivalent axes can differ by as much. Four cases were repeated whole on finer meshes, which moved their gaps by under 1%.", "In the first 63 repeats in Quantum ESPRESSO, with other potentials, PBEsol's 1/ε differed by a median 3%. Soft crystals differed more: KTaO₃'s permittivity was about 330 here and 2,500 there, and BaO's 109 and 75.", "A doped cell is one arrangement, and not an average over them. So the arrangement, and the cell's shape, can decide the sign of a change, and of a trend with the share.", "The learned potential slightly favours polar forms. Of the first 135 cells that were searched again from another seed, two ended lower, by 1 and 4 meV per formula unit. "], "doubts": ["Some of these results are doubtful; see the notes after them."], "static_permittivity_normal_to_the_film": {"r²SCAN+rVV10": 97.3, "PBEsol": 84.8, "LDA": 88.9}, "static_permittivity_along_a_b_c": {"r²SCAN+rVV10": [177, 131, 89.0], "PBEsol": [89.1, 108, 84.0], "LDA": [133, 110, 96.0]}, "mean_static_permittivity": {"r²SCAN+rVV10": 132, "PBEsol": 93.7, "LDA": 113}, "principal_static_permittivities": {"r²SCAN+rVV10": [69.2, 132, 196], "PBEsol": [69.7, 88.3, 123], "LDA": [70.2, 127, 142]}, "optical_permittivity_along_a_b_c": {"PBEsol on the r²SCAN+rVV10 structure": [5.85, 5.79, 7.23], "PBEsol": [5.67, 5.62, 7.11], "LDA": [5.91, 5.87, 7.32]}, "normal to the film": {"static_permittivity's_numerical_range": {"r²SCAN+rVV10": [85.7, 130], "PBEsol": [79.0, 93.8], "LDA": [82.6, 99.1]}, "permittivity_between_fields_of_±1_MV_per_cm": {"r²SCAN+rVV10": 96.2, "PBEsol": 96.1, "LDA": 86.8}, "polarisation_gained_in_each_field_uC_per_cm2": {"r²SCAN+rVV10": [6.82, 10.03], "PBEsol": [9.99, 6.84], "LDA": [7.1, 8.09]}, "energy_stored_in_each_field_J_per_cm3": {"r²SCAN+rVV10": [3.21, 4.34], "PBEsol": [5.05, 3.34], "LDA": [3.43, 4.0]}}, "soft_mode_along_a_b_c_per_cm": {"r²SCAN+rVV10": [35, 35, 116], "PBEsol": [49, 49, 166], "LDA": [44, 44, 117]}, "its_share_of_the_ions'_permittivity": {"r²SCAN+rVV10": [0.61, 0.3, 0.11], "PBEsol": [0.35, 0.38, 0.31], "LDA": [0.5, 0.18, 0.19]}, "the_cell's_lowest_and_highest_optical_vibration_per_cm": {"PBEsol": [49, 800]}, "gap_eV": {"r²SCAN+rVV10": 2.49, "PBEsol": 2.19, "LDA": 2.08, "HSE06": 3.68, "dielectric-dependent hybrid": 3.57}, "dielectric-dependent_hybrid's_share_of_exact_exchange": 0.159, "space_group": {"r²SCAN+rVV10": "P1, whose arrangement is itself polar", "PBEsol": "P1, whose arrangement is itself polar", "LDA": "P1, whose arrangement is itself polar"}, "a_b_c_A": {"r²SCAN+rVV10": [4.734, 4.747, 2.937], "PBEsol": [4.767, 4.769, 2.925], "LDA": [4.709, 4.725, 2.907]}, "angles_deg": {"r²SCAN+rVV10": [89.9, 93.6, 90.3], "PBEsol": [89.9, 93.7, 90.2], "LDA": [89.9, 94.0, 90.3]}, "volume_per_formula_unit_A3": {"r²SCAN+rVV10": 32.93, "PBEsol": 33.18, "LDA": 32.26}, "mean_polar_shift_of_Ti_along_a_b_c_A": {"r²SCAN+rVV10": [-0.031, 0.013, -0.013], "PBEsol": [-0.063, 0.004, -0.01], "LDA": [-0.037, 0.009, -0.013]}, "polarisation_of_the_ions'_shifts_by_formal_charges_uC_per_cm2": {"r²SCAN+rVV10": 5.4, "PBEsol": 6.3, "LDA": 5.0}, "as_a_film": {"normal_along_a_b_c": [0.54, 0.0, 0.84], "electrode's_a_c_A": {"r²SCAN+rVV10": [4.747, 3.201], "PBEsol": [4.769, 3.211], "LDA": [4.724, 3.192]}, "strain_of_a_c_that_sets_the_plane_percent": {"r²SCAN+rVV10": [3.64, 8.25], "PBEsol": [3.85, 8.9], "LDA": [3.82, 8.99]}, "mean_stress_in_the_plane_GPa": {"r²SCAN+rVV10": 12.2, "PBEsol": 11.0, "LDA": 13.2}, "energy_over_the_stress-free_cell_meV_per_formula_unit": {"r²SCAN+rVV10": 121.8, "PBEsol": 121.6, "LDA": 136.7}}, "what_explains_them_in_r²SCAN+rVV10": {"by_element": {"Ti": {"mean_bond_A": 1.947, "shortest_bond_A": 1.779, "coordination": 5.2, "largest_shift_A": 0.24, "mean_PBEsol_born_charge_along_a_b_c_e": [5.19, 5.16, 6.77]}, "Al": {"mean_bond_A": 1.938, "shortest_bond_A": 1.873, "coordination": 5.7, "largest_shift_A": 0.02, "mean_PBEsol_born_charge_along_a_b_c_e": [3.49, 3.66, 4.29]}, "Ta": {"mean_bond_A": 1.986, "shortest_bond_A": 1.94, "coordination": 5.7, "largest_shift_A": 0.12, "mean_PBEsol_born_charge_along_a_b_c_e": [6.63, 6.4, 8.43]}, "O": {"largest_shift_A": 0.1, "mean_PBEsol_born_charge_along_a_b_c_e": [-2.58, -2.56, -3.33]}}, "framework's_bonds": {"ideal": 48, "lost": 0, "new": 0}, "valence_edge": {"over_the_mean_potential_at_the_oxygen_cores_eV": 122.63, "elements'_shares": {"O": 0.96}}, "conduction_edge": {"over_the_mean_potential_at_the_oxygen_cores_eV": 125.12, "elements'_shares": {"Ti": 0.91, "Ta": 0.05}}}, "changes": {"from": "rutile TiO₂ with 1 Al for Ti and 1 Ta for Ti in 8 formula units, in the lowest arrangement found, stress-free", "1000 over the mean static permittivity": {"r²SCAN+rVV10": -1.8, "PBEsol": 2.3, "LDA": -0.6, "methods_agree_on_the_sign": "no"}, "the gap, in eV": {"r²SCAN+rVV10": 0.14, "PBEsol": 0.2, "LDA": 0.14, "HSE06": 0.12, "dielectric-dependent hybrid": 0.24, "methods_agree_on_the_sign": "yes"}}, "r²SCAN+rVV10_structure": {"cell_A": [[4.714, 4.739, -0.266], [4.739, -4.755, -0.264], [-4.684, 0.001, -5.608]], "fractional_positions": {"Ti": "0.3964 0.8548 0.7508; 0.8525 0.3911 0.7618; 0.2340 0.2329 0.4916; 0.6390 0.1247 0.2568; 0.0341 0.0197 0.0118; 0.4604 0.4862 0.9882", "Al": "0.1278 0.6255 0.2514", "Ta": "0.7664 0.7504 0.4970", "O": "0.3710 0.1884 0.7548; 0.3738 0.5696 0.7483; 0.0538 0.7442 0.4914; 0.4375 0.7479 0.4917; 0.1289 0.3173 0.2471; 0.1283 0.9359 0.2549; 0.1933 0.5043 0.0055; 0.8741 0.0660 0.7452; 0.8748 0.6811 0.7541; 0.5598 0.2530 0.5056; 0.9393 0.2461 0.4915; 0.6239 0.4340 0.2526; 0.3052 0.0013 0.9985; 0.6864 0.9982 0.9925; 0.6201 0.8228 0.2441; 0.8189 0.5045 0.0128"}}, "notes_on_the_results": {"doubts": ["In r²SCAN+rVV10 a vibration that carries a dipole is so soft that the static permittivity normal to the film is uncertain by more than 20%.", "The dopants have one of several orientations to the film, the same at every strain. In the stress-free cell, PBEsol's permittivity is 101 normal to this plane, and 101 to 125 over the planes that are equivalent without dopants or distortions.", "In r²SCAN+rVV10 and PBEsol the cell is polar, so its permittivity may be a frozen ferroelectric's, and far from that at room temperature."]}, "run_times": ["a search with the learned potential PET-MAD, 3 runs (12 to 24 atoms): 35 to 143 s each on 16 vCPUs (AMD EPYC).", "PBEsol relaxation in VASP, 10 runs (12 to 24 atoms): 169 to 1,274 s each on 16 vCPUs (AMD EPYC, Intel Xeon).", "PBEsol forces on displaced atoms in VASP, 20 runs (24 atoms): 588 to 1,168 s each on 16 vCPUs (AMD EPYC, Intel Xeon).", "r²SCAN+rVV10 relaxation in VASP, 4 runs (12 to 24 atoms): 706 to 1,285 s each on 16 vCPUs (AMD EPYC, Intel Xeon).", "PBEsol permittivity and Born charges by perturbation theory in VASP, 3 runs (24 atoms): 885 to 1,529 s each on 16 vCPUs (AMD EPYC, Intel Xeon).", "r²SCAN+rVV10 forces on displaced atoms in VASP, 14 runs (24 atoms): 646 to 1,067 s each on 16 vCPUs (AMD EPYC, Intel Xeon).", "r²SCAN+rVV10 relaxation under constant forces in VASP, 5 runs (24 atoms): 825 to 2,282 s each on 16 vCPUs (AMD EPYC, Intel Xeon).", "r²SCAN+rVV10 levels on a fine mesh in VASP (24 atoms): 540 s on 16 vCPUs (AMD EPYC).", "PBEsol relaxation under constant forces in VASP, 2 runs (24 atoms): 527 to 734 s each on 16 vCPUs (AMD EPYC).", "PBEsol levels on a fine mesh in VASP, 3 runs (24 atoms): 244 to 267 s each on 16 vCPUs (AMD EPYC).", "LDA relaxation in VASP, 3 runs (12 to 24 atoms): 485 to 656 s each on 16 vCPUs (AMD EPYC).", "LDA forces on displaced atoms in VASP, 7 runs (24 atoms): 232 to 985 s each on 16 vCPUs (AMD EPYC, Intel Xeon).", "LDA permittivity and Born charges by perturbation theory in VASP (24 atoms): 948 s on 16 vCPUs (AMD EPYC).", "LDA relaxation under constant forces in VASP, 2 runs (24 atoms): 256 to 270 s each on 16 vCPUs (Intel Xeon).", "LDA levels on a fine mesh in VASP (24 atoms): 225 s on 16 vCPUs (AMD EPYC).", "HSE06 single point in VASP, 2 runs (24 atoms): 856 to 1,013 s each on 32 vCPUs (AMD EPYC).", "dielectric-dependent hybrid single point in VASP (24 atoms): 735 s on 32 vCPUs (AMD EPYC)."]}